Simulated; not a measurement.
{"subject": "Diffusion of Ni along the coincidence interface of Ir(111) with O-terminated α-quartz SiO2(0001)", "series": ["Solutes and the host's own atoms diffusing along the coincidence interface of Ir(111) with O-terminated α-quartz SiO2(0001), in which the moving element changes", "Diffusion of Ni along interfaces of Ir (fcc), in which the liner or cap changes"], "method": "Plane-wave PAW r²SCAN, at a cutoff of 570 eV, with no spin–orbit coupling, zero-point energy, tunnelling or entropy. The periodic cell has 146 sites and one defect, 9.8 Å from its images. Its size is fixed, as are the atoms at its second interface, 12.7 Å away through the Ir and 11.2 Å on the other side. The perfect crystal's cell has 108 sites, and meshes that are about as dense. A learned potential proposed the defect's forms and the hops between them, some of several atoms at once, from 4.5 Å into the Ir, where heights are negative, to 1.0 Å beyond the interface. The guest wasn't tried on the sites of the SiO2 or inside that, where it may lie lower. An optimiser of ours then relaxed on r²SCAN's forces the forms that might be lowest, and the forms and saddles of the lowest routes, aiming at 0.03 eV/Å, on 6 k-points and with a Gaussian smearing of 0.25 eV. It passed by those of the host's hops that the potential, corrected by the case's DFT results, put about 0.3 eV or more under their route's top. For some lesser hop it found only a path that stays under the route's top, and no saddle. Hops in which atoms pass from site to site in a ring round the cell were left out. Each relaxed hop was traced from end to end, in steps that move no atom by more than about 1 Å, so a short one may have no points but its ends and its top. No frequencies were calculated. Each energy is a single point on 31 k-points, with a search for lower electronic states, extrapolated from a smearing of 0.15 eV. There the program solves a few k-points and interpolates to the rest, and the search's trials take a coarser mesh. The other methods are such single points on r²SCAN's deciding structures, on 31 k-points, scaled to their own volume of Ir: PBEsol (510 eV, lengths × 0.9959) and RPBE (510 eV, lengths × 1.011). Lengths, charges and moments are r²SCAN's. A route is a chain of hops that carries Ni on without end, at least partly along the named direction, and its migration barrier is its highest point over that defect's lowest form. A guest and its vacancy or extra atom travel together, within about half the cell's width, so routes on which they part are left out. Each activation energy counts from the lowest state in its own cell, so where the interface binds the mover it can have a higher one than the crystal and still carry more. An activation energy adds the cost of forming that defect from the lowest state of Ni in the same cell, with the host's atoms taken from or given to the perfect crystal.", "known_errors": "In random cases without a gap, a second search, twice as hard and on another potential, changed the easiest direction's value by 0.03 eV on average (2% of the mean value), and by over 0.1 eV in 4 of 32, and the other direction's by 0.02 eV on average (1% of the mean value), and by over 0.1 eV in 3 of 32. In tests, mostly of metals' grain boundaries, a new search in a cell of about twice the area changed the easiest direction's value by 0.15 eV on average (8% of the mean value), and by over 0.1 eV in 7 of 12, and the other direction's by 0.13 eV on average (6% of the mean value), and by over 0.1 eV in 3 of 11. One ordered boundary or interface at 0 K isn't a real one, which is more disordered and has many routes.", "lab_check": "This sort missed its lab check, of activation energies along wires' interfaces. Differences between liners or caps were off by 0.39 eV, or 128% of their measured size. Real liners and caps are often amorphous, and ours are crystals.", "clean_interface": {"method": "r²SCAN", "surface_cells_of_wire_and_partner": [13, 4], "angle_between_their_shortest_lattice_vectors_deg": 13.9, "wire_strain_percent": 0, "partner_principal_strains_percent": [-0.4, -0.4], "wire_thickness_A": 12.7, "partner_thickness_A": 11.1, "wire_atoms_in_a_full_layer": 13, "wire_atoms_added_at_the_interface": 0, "wires_outer_layers": [{"atoms": 13, "spacing_from_the_partners_first_layer_A": 1.86}], "pairs_across_the_interface": {"Ir-O": {"shortest_A": 1.94, "within_2.48_A": {"pairs_per_nm2": 14.4, "mean_A": 2.1}}, "Ir-Si": {"shortest_A": 3.01, "within_3.02_A": {"pairs_per_nm2": 1.2, "mean_A": 3.01}}}, "work_of_parting_one_layer_within_the_wire_J_m2": 5.17, "partner": "Every layer of it has distorted, by 0.25 to 0.74 Å.", "found_by": "learned potentials' searches over translations and the number of the wire's atoms, with the lowest forms relaxed in r²SCAN. The orientation and termination were chosen, and the interface was kept sharp."}, "in_the_perfect_crystal": [{"defect": "Ni on a site", "searched": {"PET-MAD": {"starts": 5, "forms": 1}, "r²SCAN": {"forms": 1}}, "forms": [{"form": "A", "Ni": {"neighbours_A": {"Ir": [2.7, 2.7, 2.7, 2.7, 2.7, 2.7, 2.7, 2.7, 2.7, 2.7, 2.7, 2.7]}, "next_atom_beyond_those_A": 3.83, "Voronoi_volume_A3": 14.0, "from_the_nearest_Ir_site_A": 0.0, "Bader_charge_e": 0.38, "moment_muB": 0.62}, "over_the_lowest_form_eV": {"r²SCAN": 0.0}}], "lowest_form_over_the_lowest_state_of_Ni_here_eV": {"r²SCAN": 0.0, "PBEsol": 0.0, "RPBE": 0.0}}, {"defect": "Ni in place of Ir, with one Ir vacancy", "searched": {"PET-MAD": {"starts": 20, "forms": 5, "paths": 10}, "r²SCAN": {"forms": 4, "paths": 2}}, "forms": [{"form": "A", "Ni": {"neighbours_A": {"Ir": [2.7, 2.7, 2.7, 2.7, 2.7, 2.7, 2.7, 2.7, 2.71, 2.71, 2.72, 2.72]}, "next_atom_beyond_those_A": 3.83, "Voronoi_volume_A3": 14.0, "from_the_nearest_Ir_site_A": 0.0, "Bader_charge_e": 0.36, "moment_muB": 0.44}, "emptiest_Ir_site_before_it_was_emptied": {"neighbours_A": {"Ir": [2.72, 2.72, 2.72, 2.72, 2.72, 2.72, 2.72, 2.72, 2.72, 2.72, 2.72, 2.72]}, "next_atom_beyond_those_A": 3.84, "Voronoi_volume_A3": 14.2}, "nearest_atom_to_that_site_now_A": 2.67, "Ni_to_that_A": 4.71, "over_the_lowest_form_eV": {"r²SCAN": 0.0}}, {"form": "B", "Ni": {"neighbours_A": {"Ir": [2.7, 2.7, 2.7, 2.7, 2.7, 2.7, 2.71, 2.71, 2.71, 2.71, 2.72, 2.74]}, "next_atom_beyond_those_A": 3.83, "Voronoi_volume_A3": 14.0, "from_the_nearest_Ir_site_A": 0.01, "Bader_charge_e": 0.4, "moment_muB": 0.69}, "emptiest_Ir_site_before_it_was_emptied": {"neighbours_A": {"Ir": [2.72, 2.72, 2.72, 2.72, 2.72, 2.72, 2.72, 2.72, 2.72, 2.72, 2.72, 2.72]}, "next_atom_beyond_those_A": 3.84, "Voronoi_volume_A3": 14.2}, "nearest_atom_to_that_site_now_A": 2.68, "Ni_to_that_A": 5.43, "over_the_lowest_form_eV": {"r²SCAN": 0.03}}, {"form": "C", "Ni": {"neighbours_A": {"Ir": [2.7, 2.7, 2.71, 2.71, 2.71, 2.71, 2.71, 2.71, 2.71, 2.71, 2.73, 2.73]}, "next_atom_beyond_those_A": 3.83, "Voronoi_volume_A3": 14.1, "from_the_nearest_Ir_site_A": 0.0, "Bader_charge_e": 0.37, "moment_muB": 0.54}, "emptiest_Ir_site_before_it_was_emptied": {"neighbours_A": {"Ir": [2.72, 2.72, 2.72, 2.72, 2.72, 2.72, 2.72, 2.72, 2.72, 2.72, 2.72, 2.72]}, "next_atom_beyond_those_A": 3.84, "Voronoi_volume_A3": 14.2}, "nearest_atom_to_that_site_now_A": 2.68, "Ni_to_that_A": 6.08, "over_the_lowest_form_eV": {"r²SCAN": 0.07}}, {"form": "D", "Ni": {"neighbours_A": {"Ir": [2.66, 2.66, 2.66, 2.67, 2.68, 2.68, 2.72, 2.72, 2.72, 2.73, 2.77]}, "next_atom_beyond_those_A": 3.76, "Voronoi_volume_A3": 15.0, "from_the_nearest_Ir_site_A": 0.06, "Bader_charge_e": 0.36, "moment_muB": 0.37}, "emptiest_Ir_site_before_it_was_emptied": {"neighbours_A": {"Ir": [2.72, 2.72, 2.72, 2.72, 2.72, 2.72, 2.72, 2.72, 2.72, 2.72, 2.72, 2.72]}, "next_atom_beyond_those_A": 3.84, "Voronoi_volume_A3": 14.2}, "nearest_atom_to_that_site_now_A": 2.66, "Ni_to_that_A": 2.66, "over_the_lowest_form_eV": {"r²SCAN": 0.09}}], "lowest_form_over_the_lowest_state_of_Ni_here_eV": {"r²SCAN": 1.66, "PBEsol": 1.89, "RPBE": 1.56}, "main_hops": [{"hop": 1, "between_forms": ["D", "D"], "atoms_that_move_A": [["Ni", 2.61]], "Ni_at_the_top": {"neighbours_A": {"Ir": [2.42, 2.42, 2.42, 2.42]}, "next_atom_beyond_those_A": 2.95, "Voronoi_volume_A3": 17.3, "Bader_charge_e": 0.46, "moment_muB": 0.96}, "top_over_its_two_ends_eV": {"r²SCAN": [1.18, 1.18]}, "top_over_the_lowest_form_eV": {"r²SCAN": 1.27}}, {"hop": 2, "between_forms": ["D", "D"], "atoms_that_move_A": [["Ir", 2.64]], "Ir_at_the_top": {"neighbours_A": {"Ni": [2.38], "Ir": [2.46, 2.49, 2.58, 2.74, 2.74]}, "next_atom_beyond_those_A": 3.14, "Voronoi_volume_A3": 17.6, "Bader_charge_e": 0.04, "moment_muB": 0.0}, "top_over_its_two_ends_eV": {"r²SCAN": [2.23, 2.23]}, "top_over_the_lowest_form_eV": {"r²SCAN": 2.33}}], "lowest_route_in_any_direction": {"hops_in_a_repeat": 4, "repeat_A": 2.72, "highest_hop": 2, "migration_barrier_eV": {"r²SCAN": 2.33, "PBEsol": 2.44, "RPBE": 2.21}}}, {"defect": "Ni as an interstitial, or on a site beside an interstitial Ir atom", "not_calculated": "The learned potential put this defect's forms, and any routes that it found, over 1 eV above another's."}], "at_the_interface": [{"defect": "Ni on a site", "searched": {"PET-MAD": {"starts": 42, "forms": 26}, "r²SCAN": {"forms": 8}}, "forms": [{"form": "A", "Ni": {"height_A": -0.89, "neighbours_A": {"O": [2.24, 2.69], "Ir": [2.6, 2.67, 2.69, 2.72, 2.72, 2.73, 2.73, 2.76, 2.76]}, "next_atom_beyond_those_A": 3.28, "Voronoi_volume_A3": 14.2, "from_the_nearest_Ir_site_A": 0.08, "Bader_charge_e": 0.59, "moment_muB": 0.98}, "over_the_lowest_form_eV": {"r²SCAN": 0.0}}, {"form": "B", "Ni": {"height_A": -0.96, "neighbours_A": {"Ir": [2.61, 2.64, 2.67, 2.68, 2.68, 2.7, 2.7, 2.75, 2.78], "O": [3.02]}, "next_atom_beyond_those_A": 3.32, "Voronoi_volume_A3": 16.1, "from_the_nearest_Ir_site_A": 0.03, "Bader_charge_e": 0.44, "moment_muB": 0.94}, "over_the_lowest_form_eV": {"r²SCAN": 0.0}}, {"form": "C", "Ni": {"height_A": -0.9, "neighbours_A": {"O": [2.08]}, "next_atom_beyond_those_A": 2.66, "Voronoi_volume_A3": 14.0, "from_the_nearest_Ir_site_A": 0.07, "Bader_charge_e": 0.57, "moment_muB": 0.95}, "over_the_lowest_form_eV": {"r²SCAN": 0.06}}], "lowest_form_over_the_lowest_state_of_Ni_here_eV": {"r²SCAN": 0.68, "PBEsol": 0.28, "RPBE": 0.19}}, {"defect": "Ni in place of Ir, with one Ir vacancy", "searched": {"PET-MAD": {"starts": 292, "forms": 267, "paths": 439}, "r²SCAN": {"forms": 25, "paths": 12, "further_tops_looked_at": 4}}, "forms": [{"form": "A", "Ni": {"height_A": -0.94, "neighbours_A": {"O": [2.12]}, "next_atom_beyond_those_A": 2.6, "Voronoi_volume_A3": 15.0, "from_the_nearest_Ir_site_A": 0.21, "Bader_charge_e": 0.57, "moment_muB": 0.87}, "emptiest_Ir_site_before_it_was_emptied": {"height_A": -0.98, "neighbours_A": {"O": [2.3, 2.79], "Ir": [2.63, 2.64, 2.66, 2.68, 2.72, 2.72, 2.72, 2.74, 2.76]}, "next_atom_beyond_those_A": 3.38, "Voronoi_volume_A3": 14.3}, "nearest_atom_to_that_site_now_A": 2.23, "Ni_to_that_A": 2.54, "host_atoms_well_off_their_sites": 5, "over_the_lowest_form_eV": {"r²SCAN": 0.0}}, {"form": "B", "Ni": {"height_A": -1.04, "neighbours_A": {"Ir": [2.56, 2.59, 2.62, 2.63, 2.64, 2.68, 2.73, 2.77], "O": [2.88, 3.09, 3.14, 3.19]}, "next_atom_beyond_those_A": 3.46, "Voronoi_volume_A3": 16.2, "from_the_nearest_Ir_site_A": 0.17, "Bader_charge_e": 0.44, "moment_muB": 0.78}, "emptiest_Ir_site_before_it_was_emptied": {"height_A": -0.98, "neighbours_A": {"O": [2.3, 2.79], "Ir": [2.63, 2.64, 2.66, 2.68, 2.72, 2.72, 2.72, 2.74, 2.76]}, "next_atom_beyond_those_A": 3.38, "Voronoi_volume_A3": 14.3}, "nearest_atom_to_that_site_now_A": 2.48, "Ni_to_that_A": 2.68, "host_atoms_well_off_their_sites": 4, "over_the_lowest_form_eV": {"r²SCAN": 0.02}}, {"form": "C", "Ni": {"height_A": -0.96, "neighbours_A": {"O": [1.94]}, "next_atom_beyond_those_A": 2.59, "Voronoi_volume_A3": 14.2, "from_the_nearest_Ir_site_A": 0.08, "Bader_charge_e": 0.57, "moment_muB": 0.76}, "emptiest_Ir_site_before_it_was_emptied": {"height_A": -1.0, "neighbours_A": {"O": [2.06]}, "next_atom_beyond_those_A": 2.62, "Voronoi_volume_A3": 13.9}, "nearest_atom_to_that_site_now_A": 2.03, "Ni_to_that_A": 2.78, "over_the_lowest_form_eV": {"r²SCAN": 0.02}}, {"form": "D", "Ni": {"height_A": -1.01, "neighbours_A": {"O": [1.91]}, "next_atom_beyond_those_A": 2.55, "Voronoi_volume_A3": 13.9, "from_the_nearest_Ir_site_A": 0.05, "Bader_charge_e": 0.52, "moment_muB": 0.55}, "emptiest_Ir_site_before_it_was_emptied": {"height_A": -0.96, "neighbours_A": {"O": [2.18]}, "next_atom_beyond_those_A": 2.65, "Voronoi_volume_A3": 14.3}, "nearest_atom_to_that_site_now_A": 2.5, "Ni_to_that_A": 2.79, "over_the_lowest_form_eV": {"r²SCAN": 0.23}}, {"form": "E", "Ni": {"height_A": -0.95, "neighbours_A": {"O": [1.97]}, "next_atom_beyond_those_A": 2.63, "Voronoi_volume_A3": 14.3, "from_the_nearest_Ir_site_A": 0.02, "Bader_charge_e": 0.57, "moment_muB": 0.85}, "emptiest_Ir_site_before_it_was_emptied": {"height_A": -0.97, "neighbours_A": {"O": [2.09]}, "next_atom_beyond_those_A": 2.63, "Voronoi_volume_A3": 14.1}, "nearest_atom_to_that_site_now_A": 2.34, "Ni_to_that_A": 2.78, "over_the_lowest_form_eV": {"r²SCAN": 0.43}}, {"form": "F", "Ni": {"height_A": -0.94, "neighbours_A": {"O": [1.98]}, "next_atom_beyond_those_A": 2.59, "Voronoi_volume_A3": 14.6, "from_the_nearest_Ir_site_A": 0.08, "Bader_charge_e": 0.53, "moment_muB": 0.7}, "emptiest_Ir_site_before_it_was_emptied": {"height_A": -0.67, "neighbours_A": {"O": [2.12, 2.17]}, "next_atom_beyond_those_A": 2.66, "Voronoi_volume_A3": 13.6}, "nearest_atom_to_that_site_now_A": 2.13, "Ni_to_that_A": 2.83, "over_the_lowest_form_eV": {"r²SCAN": 0.85}}], "lowest_form_over_the_lowest_state_of_Ni_here_eV": {"r²SCAN": 0.9, "PBEsol": 0.48, "RPBE": 0.0}, "main_hops": [{"hop": 1, "between_forms": ["D", "E"], "atoms_that_move_A": [["Ni", 2.8]], "Ni_at_the_top": {"height_A": -0.78, "neighbours_A": {"O": [1.92, 1.97]}, "next_atom_beyond_those_A": 2.39, "Voronoi_volume_A3": 15.6, "Bader_charge_e": 0.72, "moment_muB": 0.93}, "top_over_its_two_ends_eV": {"r²SCAN": [1.29, 1.09]}, "top_over_the_lowest_form_eV": {"r²SCAN": 1.51}}, {"hop": 2, "between_forms": ["one that isn't listed", "one that isn't listed"], "atoms_that_move_A": [["Ir", 2.74]], "Ir_at_the_top": {"height_A": -0.99, "neighbours_A": {"O": [2.1, 2.15]}, "next_atom_beyond_those_A": 2.43, "Voronoi_volume_A3": 15.6, "Bader_charge_e": 0.37, "moment_muB": 0.08}, "top_over_the_lowest_form_eV": {"r²SCAN": 1.94}}, {"hop": 3, "between_forms": ["one that isn't listed", "one that isn't listed"], "atoms_that_move_A": [["Ir", 2.7]], "Ir_at_the_top": {"height_A": -0.85, "neighbours_A": {"O": [2.05], "Ir": [2.45, 2.5], "Ni": [2.54]}, "next_atom_beyond_those_A": 2.95, "Voronoi_volume_A3": 18.6, "Bader_charge_e": 0.28, "moment_muB": 0.26}, "top_over_the_lowest_form_eV": {"r²SCAN": 1.95}}, {"hop": 4, "between_forms": ["one that isn't listed", "one that isn't listed"], "atoms_that_move_A": [["Ir", 2.43]], "Ir_at_the_top": {"height_A": -1.01, "neighbours_A": {"O": [1.94]}, "next_atom_beyond_those_A": 2.4, "Voronoi_volume_A3": 16.2, "Bader_charge_e": 0.35, "moment_muB": 0.02}, "top_over_the_lowest_form_eV": {"r²SCAN": 2.03}}, {"hop": 5, "between_forms": ["F", "D"], "atoms_that_move_A": [["Ir", 2.42]], "Ir_at_the_top": {"height_A": -0.81, "neighbours_A": {"O": [1.9]}, "next_atom_beyond_those_A": 2.39, "Voronoi_volume_A3": 17.4, "Bader_charge_e": 0.42, "moment_muB": 0.55}, "top_over_its_two_ends_eV": {"r²SCAN": [1.21, 1.83]}, "top_over_the_lowest_form_eV": {"r²SCAN": 2.06}}], "lowest_route_along_[-101]": {"hops_in_a_repeat": 19, "repeat_A": {"[-101]": 6.8, "[1-21]": 7.06}, "highest_hop": 5, "migration_barrier_eV": {"r²SCAN": 2.06, "PBEsol": 2.24, "RPBE": 2.06}}, "lowest_route_along_[1-21]": {"hops_in_a_repeat": 19, "repeat_A": {"[-101]": 6.8, "[1-21]": 7.06}, "highest_hop": 5, "migration_barrier_eV": {"r²SCAN": 2.06, "PBEsol": 2.24, "RPBE": 2.06}}}, {"defect": "Ni as an interstitial, or on a site beside an interstitial Ir atom", "searched": {"PET-MAD": {"starts": 313, "forms": 143, "paths": 277}, "r²SCAN": {"forms": 22, "paths": 16, "further_tops_looked_at": 40}}, "forms": [{"form": "A", "Ni": {"height_A": 1.08, "neighbours_A": {"O": [1.86, 1.86, 2.04]}, "next_atom_beyond_those_A": 2.43, "Voronoi_volume_A3": 10.7, "from_the_nearest_Ir_site_A": 2.3, "Bader_charge_e": 0.89, "moment_muB": 0.0}, "over_the_lowest_form_eV": {"r²SCAN": 0.0}}, {"form": "B", "Ni": {"height_A": 0.98, "neighbours_A": {"O": [1.85, 1.86, 2.05]}, "next_atom_beyond_those_A": 2.4, "Voronoi_volume_A3": 11.8, "from_the_nearest_Ir_site_A": 2.26, "Bader_charge_e": 0.81, "moment_muB": 0.0}, "host_atoms_well_off_their_sites": 3, "over_the_lowest_form_eV": {"r²SCAN": 1.04}}, {"form": "C", "Ni": {"height_A": 1.22, "neighbours_A": {"O": [1.95, 1.99]}, "next_atom_beyond_those_A": 2.29, "Voronoi_volume_A3": 11.1, "from_the_nearest_Ir_site_A": 2.2, "Bader_charge_e": 1.02, "moment_muB": 1.17}, "host_atoms_well_off_their_sites": 2, "over_the_lowest_form_eV": {"r²SCAN": 1.43}}], "lowest_form_over_the_lowest_state_of_Ni_here_eV": {"r²SCAN": 0.0, "PBEsol": 0.0, "RPBE": 0.01}, "main_hops": [{"hop": 1, "between_forms": ["C", "B"], "atoms_that_move_A": [["Ni", 1.34]], "Ni_at_the_top": {"height_A": 1.06, "neighbours_A": {"O": [1.94, 2.01, 2.05, 2.15], "Ir": [2.33]}, "next_atom_beyond_those_A": 2.61, "Voronoi_volume_A3": 10.9, "Bader_charge_e": 0.97, "moment_muB": 0.98}, "top_over_its_two_ends_eV": {"r²SCAN": [0.16, 0.55]}, "top_over_the_lowest_form_eV": {"r²SCAN": 1.59}}], "lowest_route_along_[-101]": {"hops_in_a_repeat": 8, "repeat_A": {"[-101]": 6.8, "[1-21]": 7.06}, "highest_hop": 1, "migration_barrier_eV": {"r²SCAN": 1.59, "PBEsol": 1.53, "RPBE": 1.67}}, "lowest_route_along_[1-21]": {"hops_in_a_repeat": 8, "repeat_A": {"[-101]": 6.8, "[1-21]": 7.06}, "highest_hop": 1, "migration_barrier_eV": {"r²SCAN": 1.59, "PBEsol": 1.53, "RPBE": 1.67}}}], "result": {"in the perfect crystal": {"carried_in_r²SCAN_by": "Ni in place of Ir, with one Ir vacancy", "activation_energy_eV": {"r²SCAN": 3.98, "PBEsol": 4.33, "RPBE": 3.77}}, "along [-101]": {"carried_in_r²SCAN_by": "Ni as an interstitial, or on a site beside an interstitial Ir atom", "activation_energy_eV": {"r²SCAN": 1.59, "PBEsol": 1.53, "RPBE": 1.68}}, "along [1-21]": {"carried_in_r²SCAN_by": "Ni as an interstitial, or on a site beside an interstitial Ir atom", "activation_energy_eV": {"r²SCAN": 1.59, "PBEsol": 1.53, "RPBE": 1.68}}, "segregation_energy_eV_negative_if_bound": {"r²SCAN": -1.3, "PBEsol": -0.88, "RPBE": -0.78}, "easiest_top_over_the_lowest_state_in_the_perfect_crystal_eV": {"r²SCAN": 0.29, "PBEsol": 0.65, "RPBE": 0.89}, "easiest_direction_less_the_perfect_crystal_eV": {"r²SCAN": -2.39, "PBEsol": -2.79, "RPBE": -2.09}, "agreement": "The methods agree on the sign. In r²SCAN, PBEsol and RPBE the activation energy is lower along the interface. They span 0.70 eV, or 25% of the largest.", "with_the_segregation_energy_counted": {"about": "That difference plus the segregation energy is the change in the activation energy of the flux of Ni, while it's dilute and in equilibrium with the perfect crystal. A strongly bound one soon fills its sites, and then gains less.", "easiest_direction_less_the_perfect_crystal_eV": {"r²SCAN": -3.69, "PBEsol": -3.67, "RPBE": -2.88}, "agreement": "The methods agree on the sign. In r²SCAN, PBEsol and RPBE that flux has a lower activation energy along the interface. They span 0.81 eV, or 22% of the largest."}, "log10_rates": {"about": "The common logarithm of (kT/h) exp(−E/kT), per second, with that activation energy as E. The prefactor is assumed, and entropies and correlation are left out, so it may be off by a few powers of ten.", "at_100_C": {"easiest direction": {"r²SCAN": -8.6, "PBEsol": -7.8, "RPBE": -9.8, "spread": 2.0}, "perfect crystal": {"r²SCAN": -40.9, "PBEsol": -45.6, "RPBE": -38.0, "spread": 7.6}}, "at_400_C": {"easiest direction": {"r²SCAN": 1.2, "PBEsol": 1.7, "RPBE": 0.6, "spread": 1.1}, "perfect crystal": {"r²SCAN": -16.7, "PBEsol": -19.3, "RPBE": -15.1, "spread": 4.2}}}}, "structures": {"of": "Ni as an interstitial, or on a site beside an interstitial Ir atom, at the interface, relaxed in r²SCAN", "cell_A": [[9.5154, 2.3545, 0.0], [-6.7967, 7.0634, 0.0], [0.8996, 0.0481, 23.8872]], "interface_at_z_A": 11.94, "symbols": "Si Si Si Si O O O O O O O O Ir Ir Ir Ir Ir Ir Ir Ir Ir Ir Ir Ir Ir O O O O O O O O Si Si Si Si O O O O O O O O Si Si Si Si O O O O O O O O Si Si Si Si O O O O O O O O Si Si Si Si O O O O O O O O Ir Ir Ir Ir Ir Ir Ir Ir Ir Ir Ir Ir Ir Ir Ir Ir Ir Ir Ir Ir Ir Ir Ir Ir Ir Ir Ir Ir Ir Ir Ir Ir Ir Ir Ir Ir Ir Ir Ir Ir Ir Ir Ir Ir Ir Ir Ir Ir Ir Ir Ir Ir Ir Ir Ir Ir Ir Ir Ir Ir Ir Ir Ir Ir Ir Ni", "lowest_form_A": [[6.92, 3.02, 21.11], [3.66, 5.94, 20.97], [1.98, 1.24, 21.06], [-1.11, 5.53, 21.12], [6.95, 1.86, 22.28], [3.87, 4.54, 21.79], [-5.1, 6.9, 21.82], [-1.07, 4.18, 21.99], [-1.36, 6.79, 22.16], [1.69, 2.42, 22.22], [2.85, 6.95, 21.95], [6.92, 4.42, 21.89], [-5.23, 6.78, 23.82], [-0.68, 2.0, 0.01], [-2.09, 4.31, 0.05], [-2.53, 6.75, 23.87], [1.99, 2.03, 0.01], [0.62, 4.4, 0.06], [-0.79, 6.67, 0.04], [4.71, 2.02, 0.02], [4.2, 4.46, 23.78], [2.86, 6.81, 23.87], [7.37, 2.01, 0.01], [6.94, 4.45, 23.86], [4.71, 6.74, 0.04], [-2.15, 7.56, 13.06], [1.98, 5.17, 12.93], [0.37, 0.13, 12.61], [6.63, 5.32, 13.15], [0.69, 7.51, 13.03], [3.73, 3.0, 13.06], [5.37, 7.7, 12.87], [-0.03, 2.74, 12.96], [1.11, 6.18, 13.84], [4.5, 1.82, 13.94], [5.88, 6.6, 13.92], [0.11, 1.33, 13.73], [5.84, 2.74, 14.33], [2.06, 6.58, 15.09], [1.46, 1.46, 14.55], [-2.72, 4.99, 14.99], [-0.17, 5.37, 14.42], [3.87, 1.5, 15.39], [4.62, 5.88, 14.68], [8.42, 3.19, 14.7], [7.02, 2.96, 15.46], [3.39, 5.97, 15.76], [2.35, 1.23, 15.85], [-1.24, 5.18, 15.6], [6.95, 1.67, 16.41], [3.14, 4.47, 16.32], [-4.66, 6.79, 16.34], [-0.99, 3.84, 16.47], [-1.21, 6.46, 16.57], [1.92, 2.25, 17.01], [3.73, 6.92, 17.0], [6.7, 4.28, 16.34], [-0.52, 7.64, 17.41], [2.48, 3.66, 17.56], [4.08, 8.39, 17.54], [7.51, 5.28, 17.34], [-1.69, 8.24, 18.33], [1.26, 4.49, 18.21], [2.78, 9.23, 18.0], [6.42, 6.13, 18.17], [0.72, 7.07, 18.28], [3.62, 3.34, 18.66], [-4.45, 5.95, 18.79], [-1.1, 2.12, 18.38], [1.26, 5.82, 19.14], [4.43, 2.17, 19.42], [-3.52, 4.77, 19.38], [9.19, 3.28, 19.1], [5.63, 2.89, 20.2], [2.8, 5.98, 19.6], [0.98, 1.52, 19.83], [-2.21, 5.48, 19.96], [0.34, 5.69, 20.44], [3.48, 1.39, 20.46], [5.17, 6.39, 20.56], [8.22, 2.66, 20.22], [-4.83, 5.98, 2.14], [0.61, 1.24, 2.19], [-0.75, 3.6, 2.2], [-2.13, 5.94, 2.2], [3.32, 1.26, 2.13], [1.98, 3.61, 2.18], [0.6, 5.98, 2.12], [-0.76, 8.31, 2.22], [4.67, 3.62, 2.11], [3.31, 5.96, 2.15], [1.97, 8.33, 2.11], [7.4, 3.61, 2.12], [6.02, 5.94, 2.17], [-3.5, 5.18, 4.38], [-4.87, 7.52, 4.37], [0.59, 2.82, 4.4], [-0.78, 5.17, 4.38], [-2.14, 7.53, 4.4], [3.3, 2.81, 4.37], [1.94, 5.18, 4.38], [0.58, 7.52, 4.37], [6.01, 2.82, 4.38], [4.65, 5.16, 4.38], [3.29, 7.52, 4.39], [8.73, 2.82, 4.36], [-2.14, 2.82, 4.36], [-2.16, 4.39, 6.6], [-3.51, 6.75, 6.62], [1.92, 2.04, 6.62], [0.56, 4.39, 6.61], [-0.8, 6.75, 6.59], [4.64, 2.04, 6.6], [3.28, 4.39, 6.6], [1.9, 6.75, 6.59], [7.35, 2.05, 6.61], [5.99, 4.4, 6.58], [4.64, 6.75, 6.61], [-6.24, 6.75, 6.58], [-0.81, 2.04, 6.62], [-0.84, 3.61, 8.84], [-2.19, 5.98, 8.84], [3.24, 1.25, 8.88], [1.88, 3.6, 8.88], [0.53, 5.97, 8.83], [-0.83, 8.31, 8.87], [4.6, 3.6, 8.77], [3.22, 5.96, 8.81], [1.87, 8.31, 8.8], [7.34, 3.62, 8.83], [5.97, 5.99, 8.8], [-4.91, 5.98, 8.78], [0.54, 1.27, 8.79], [0.46, 2.85, 11.02], [-0.87, 5.19, 10.95], [-2.18, 7.54, 11.05], [3.26, 2.82, 11.02], [1.89, 5.18, 10.99], [0.53, 7.54, 11.04], [5.97, 2.87, 10.96], [4.58, 5.17, 10.91], [3.24, 7.51, 10.9], [8.67, 2.82, 10.94], [-2.25, 2.89, 11.04], [-3.6, 5.22, 10.96], [1.82, 0.51, 10.98], [5.19, 4.16, 13.03]], "top_of_the_easiest_route_A": [[6.92, 3.02, 21.11], [3.66, 5.94, 20.97], [1.98, 1.24, 21.06], [-1.11, 5.53, 21.12], [6.95, 1.86, 22.28], [3.87, 4.54, 21.79], [-5.1, 6.9, 21.82], [-1.07, 4.18, 21.99], [-1.36, 6.79, 22.16], [1.69, 2.42, 22.22], [2.85, 6.95, 21.95], [6.92, 4.42, 21.89], [-5.23, 6.78, 23.82], [-0.68, 2.0, 0.01], [-2.09, 4.31, 0.05], [-2.53, 6.75, 23.87], [1.99, 2.03, 0.01], [0.62, 4.4, 0.06], [-0.79, 6.67, 0.04], [4.71, 2.02, 0.02], [4.2, 4.46, 23.78], [2.86, 6.81, 23.87], [7.37, 2.01, 0.01], [6.94, 4.45, 23.86], [4.71, 6.74, 0.04], [-2.0, 7.57, 13.07], [1.84, 5.01, 13.01], [-0.29, 0.44, 12.88], [5.68, 6.2, 12.62], [0.72, 7.41, 13.02], [3.02, 2.39, 12.97], [4.25, 8.26, 13.16], [-1.48, 2.76, 13.13], [0.91, 6.04, 13.87], [4.2, 1.74, 13.91], [5.13, 7.11, 13.88], [-0.79, 1.57, 13.95], [5.3, 2.81, 14.44], [1.7, 6.38, 15.25], [0.72, 1.81, 14.68], [-3.1, 5.27, 14.71], [-0.48, 5.31, 14.32], [3.32, 1.28, 15.2], [4.29, 6.06, 14.77], [7.86, 3.15, 15.03], [6.4, 2.85, 15.63], [3.12, 5.91, 15.86], [1.82, 1.25, 15.78], [-1.65, 5.09, 15.41], [6.44, 1.4, 16.32], [3.01, 4.38, 16.37], [-5.27, 6.78, 16.14], [-1.59, 3.6, 16.08], [-1.48, 6.13, 16.64], [1.72, 2.18, 17.08], [3.46, 6.85, 17.12], [6.2, 4.02, 16.73], [-0.76, 7.35, 17.4], [2.4, 3.54, 17.62], [3.88, 8.34, 17.51], [7.25, 5.13, 17.32], [-1.81, 7.99, 18.44], [1.21, 4.36, 18.32], [2.66, 9.14, 18.17], [6.38, 6.09, 18.25], [0.59, 6.89, 18.18], [3.59, 3.18, 18.63], [-4.41, 5.97, 18.56], [-1.09, 2.11, 18.21], [1.22, 5.76, 19.14], [4.43, 2.07, 19.44], [-3.55, 4.83, 19.34], [9.18, 3.36, 19.09], [5.66, 2.81, 20.14], [2.76, 5.94, 19.62], [1.01, 1.56, 19.8], [-2.23, 5.51, 19.97], [0.33, 5.72, 20.47], [3.5, 1.37, 20.55], [5.11, 6.51, 20.53], [8.25, 2.8, 20.27], [-4.8, 5.96, 2.13], [0.65, 1.22, 2.19], [-0.71, 3.58, 2.2], [-2.09, 5.93, 2.21], [3.36, 1.25, 2.13], [2.03, 3.6, 2.18], [0.65, 5.96, 2.13], [-0.71, 8.29, 2.22], [4.71, 3.6, 2.12], [3.35, 5.95, 2.15], [2.01, 8.31, 2.11], [7.45, 3.6, 2.12], [6.07, 5.93, 2.17], [-3.41, 5.15, 4.39], [-4.77, 7.49, 4.37], [0.68, 2.79, 4.39], [-0.69, 5.14, 4.38], [-2.04, 7.5, 4.41], [3.39, 2.79, 4.37], [2.04, 5.15, 4.38], [0.68, 7.49, 4.38], [6.11, 2.78, 4.38], [4.74, 5.13, 4.38], [3.39, 7.48, 4.39], [8.83, 2.78, 4.37], [-2.06, 2.79, 4.36], [-2.03, 4.34, 6.61], [-3.38, 6.7, 6.63], [2.06, 2.0, 6.6], [0.7, 4.36, 6.6], [-0.66, 6.72, 6.6], [4.78, 2.0, 6.59], [3.42, 4.35, 6.63], [2.06, 6.7, 6.62], [7.49, 2.0, 6.61], [6.12, 4.35, 6.59], [4.77, 6.69, 6.58], [-6.1, 6.7, 6.59], [-0.67, 2.0, 6.6], [-0.65, 3.56, 8.78], [-2.0, 5.93, 8.85], [3.47, 1.23, 8.79], [2.08, 3.59, 8.83], [0.72, 5.93, 8.84], [-0.64, 8.25, 8.87], [4.78, 3.58, 8.86], [3.42, 5.92, 8.9], [2.07, 8.25, 8.85], [7.51, 3.56, 8.82], [6.17, 5.89, 8.79], [-4.72, 5.88, 8.78], [0.71, 1.2, 8.76], [0.75, 2.76, 10.92], [-0.64, 5.09, 10.95], [-1.99, 7.48, 11.06], [3.46, 2.78, 11.0], [2.07, 5.11, 11.05], [0.72, 7.47, 11.06], [6.16, 2.79, 10.96], [4.86, 5.13, 11.04], [3.51, 7.55, 11.04], [8.88, 2.77, 10.93], [-1.89, 2.73, 11.06], [-3.31, 5.07, 10.96], [2.12, 0.41, 10.82], [1.57, 0.99, 13.01]]}, "run_times": ["search for forms and paths on the learned potential PET-MAD, 52 runs (107 to 147 atoms): 2 to 2,979 s each on 8 vCPUs (AMD EPYC, AMD EPYC 9755, Intel Xeon).", "search for forms and paths on the learned potential PET-MAD, 5 runs (145 to 147 atoms): 78 to 10,862 s each on 16 vCPUs (AMD EPYC, AMD EPYC 9755, Intel Xeon).", "force constants on the learned potential PET-MAD, from which DFT's optimiser starts, 55 runs (145 to 147 atoms): 42 to 239 s each on 8 vCPUs (AMD EPYC, AMD EPYC 9755, Intel Xeon).", "r²SCAN relaxations of forms, paths and saddles in the DFT code, 70 runs (145 to 147 atoms): 22 to 1,215 s each on one H100.", "r²SCAN single point, with a search for lower electronic states, in the DFT code, 25 runs (107 to 147 atoms): 32 to 62 s each on one H100.", "PBEsol stresses of the perfect crystal, for its lattice, in the DFT code (1 atoms): 5 s on 16 vCPUs (AMD EPYC).", "PBEsol single point, with a search for lower electronic states, in the DFT code, 12 runs (107 to 147 atoms): 22 to 34 s each on one H100.", "RPBE stresses of the perfect crystal, for its lattice, in the DFT code (1 atoms): 5 s on 16 vCPUs (AMD EPYC).", "RPBE single point, with a search for lower electronic states, in the DFT code, 12 runs (107 to 147 atoms): 23 to 44 s each on one H100.", "r²SCAN single point, with a search for lower electronic states, in the DFT code, 2 runs (108 to 146 atoms): 48 to 49 s each on one H200.", "PBEsol single point, with a search for lower electronic states, in the DFT code, 2 runs (108 to 146 atoms): 22 s each on one H200.", "RPBE single point, with a search for lower electronic states, in the DFT code, 2 runs (108 to 146 atoms): 22 to 29 s each on one H200.", "r²SCAN relaxations of forms, paths and saddles in the DFT code, 6 runs (107 to 108 atoms): 628 to 1,552 s each on 16 vCPUs (AMD EPYC 9755, Intel Xeon 6975P-C)."]}